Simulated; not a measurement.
{"formula": "ScMg3Ag", "space_group": "C2/m", "property": "optical response and colour of a metal", "method": {"name": "r²SCAN", "program": "dft", "known_error": "In our tests on 21 metals, its reflectance near 633 nm missed the measured one by 4 percentage points in the median, but by 19 to 28 in copper, TiN and AuAl₂, and in an earlier test by 38 in VN."}, "notes": ["The spectrum is that of independent particles, without local fields or spin–orbit coupling. The free electrons' damping isn't calculated, but taken as 0.1 eV. The transitions between bands are smeared by 0.1 eV, and their lifetimes, which would smooth peaks and dips, are left out.", "A reflectance is a flat surface's at normal incidence, and the colour is that of its mirror reflection in daylight. They and ε are means over polarisations. The film is free-standing and has that mean ε, and the sunlight is AM1.5G. The sphere is far smaller than the wavelength, and a value for a range is a mean over photon energy. The dip is the lowest clear local minimum from 390 to 750 nm, and its place is only rough.", "r²SCAN puts the filled d bands of Ag too high, so any transitions from them begin too low, in a true metal by some tenths of an eV.", "The lowest plasmon is taken as the first energy at which ε₁ rises through zero with an ε₂ under 2, or under 5 if that zero is sharp. The strongest peak of energy loss can lie far higher. Over 8 eV ε₁ often grazes zero, so the plasmon can be many eV wide, and another zero could have counted. Its energy hasn't been tested against measurement."], "values": {"unscreened_plasma_energy_of_free_electrons_eV": 3.64, "least_unscreened_plasma_energy_over_polarisations_eV": 3.32, "polarisation_of_plasmon_and_onset": "in the direction in which the crystal conducts best", "lowest_plasmon_eV": 10.94, "interband_onset_eV": null, "reflectance_percent": {"450 nm": 59, "550 nm": 61, "633 nm": 62, "650 nm": 62}, "permittivity_at_633_nm": {"ε1": -7.2, "ε2": 17}, "dip_in_reflectance": {"wavelength_nm": 460, "reflectance_percent": 59}, "interband_ε2": {"0.5 eV": 104, "0.75 eV": 63, "1 eV": 35, "1.25 eV": 26, "1.5 eV": 21, "2 eV": 16, "3 eV": 11, "5 eV": 3.3}, "plasmonic_quality_−ε1/ε2_at_633_nm": 0.43, "colour_CIELAB": {"L*": 82, "a*": 0, "b*": 1, "C*": 1}, "sunlight_absorbed_by_an_opaque_piece_percent": 33, "daylight_through_a_10_nm_film_percent": 26, "width_of_hyperbolic_range_eV": 0.0, "absorption_of_a_small_sphere_in_water_um2_per_um3": {"400 to 700 nm": 18, "700 to 1350 nm": 4.9}, "mean_interband_ε2_from_800_to_2500_nm": 45}, "structure": {"cell": {"a": 14.128, "b": 4.892, "c": 6.298, "beta": 101.91}, "sites": [["Sc", "4i", 0.1013, 0, 0.4412], ["Mg", "4i", 0.099, 0, 0.9325], ["Mg", "4i", 0.3007, 0, 0.2938], ["Mg", "4i", 0.3169, 0, 0.7999], ["Ag", "4i", 0.4917, 0, 0.2581]], "relaxed_in": "r²SCAN", "starting_structure": "a calculated one from the Alexandria database"}, "ground_state": {"method": "r²SCAN", "program": "dft", "energy_above_hull_meV_per_atom": 91, "magnetic_order": "none"}, "notes_on_the_results": {"notes": ["The free electrons' plasma energy is 3.64 eV (3.9 at 14° from c, 3.7 along b and 3.3 at 26° from a). The plasmon is given for light polarised in the direction in which the crystal conducts best. With the transitions between bands, the lowest plasmon lies at 10.94 eV, where that polarisation's ε₁ rises through zero and ε₂, with the free electrons' part, is 0.47.", "For light polarised in the direction in which the crystal conducts best, the ε₂ of the transitions between bands is already over 1 at 0.3 eV, the lowest energy that is looked at, so no onset is given. A clear window, in which it stays under 1 just above the plasmon, is looked for only where the plasmon lies under 5 eV.", "At 633 nm, depending on the polarisation, the reflectance runs from 59 to 67%, a contrast of 9 points by the unrounded values.", "The absorption of a small sphere of it in water has no strong, clear peak between 0.5 and 5 eV, but rises to 156 μm² per μm³ by 5 eV. The sphere's plasmon needs ε₁ near −3.5 and a small ε₂."]}, "run_times": {"this_property": ["r²SCAN single point with independent-particle optics (10 atoms, 288 k-points, 144-point k-mesh for the optics, 133 bands, k·p interpolation between the k-points): 75 s on 16 vCPUs (Intel Xeon)."]}}